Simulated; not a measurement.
{"formula": "PtHg2", "space_group": "P4/mmm", "property": "relaxed structure and ground state", "method": {"name": "LAK", "program": "VASP 6.6.1", "in_general": "The crystal is relaxed with density functional theory in VASP, a plane-wave PAW code, using LAK, a meta-GGA functional, with spin. DFT starts from a learned potential's guess (PET-MAD or PET-OMat) where that lies near the starting structure, and from the starting structure too where the guess goes far. A few collinear magnetic orders are tried wherever a moment survives, and the relaxation keeps the starting symmetry unless such an order lowers it. All this is at 0 K, for perfectly ordered crystals, without zero-point energy, spin–orbit coupling, a Hubbard U or long-range dispersion forces. VASP gives the energies, forces and stresses, and our own optimiser moves the atoms and the cell, with the stress corrected for the finite cutoff."}, "structure": {"cell": {"a": 4.926, "c": 3.039}, "sites": [["Pt", "1a", 0, 0, 0], ["Hg", "2e", 0, 0.5, 0.5]], "relaxed_in": "LAK", "starting_structure": "a measured one from the Crystallography Open Database", "before_relaxation": {"space_group": "P4/mmm", "cell": {"a": 4.687, "c": 2.913}, "sites": [["Pt", "1a", 0, 0, 0], ["Hg", "2e", 0, 0.5, 0.5]]}}, "values": {"volume_Å3_per_atom": 24.58, "density_g_per_cm3": 13.43, "formation_energy_eV_per_atom": 0.16, "band_gap_eV": 0.0, "magnetic_order": "none"}, "measured": ["Measured at an unlisted temperature: a = 4.687 Å and c = 2.913 Å (Monatshefte für Chemie 84, 211, 1953; COD 1523216). The relaxed volume is 15.2% larger."], "notes_on_the_results": {"notes": ["Relaxed PtHg₂: space group P4/mmm, 3 atoms in the primitive cell, 24.58 Å³ per atom, 13.43 g/cm³", "Neighbours: Pt has 8 Hg at 2.89 Å and 2 Pt at 3.04 Å. Hg has 4 Pt at 2.89 Å and 6 Hg (2 at 3.04 and 4 at 3.48 Å).", "Formation energy: 0.160 eV per atom, from fcc Pt (space group Fm-3m, ferromagnetic in LAK, unlike the real metal) and fcc Hg (space group Fm-3m, not its usual form).", "Magnetism: no moments. No lower state came from starting with parallel spins.", "Band gap (LAK): none, so it is a metal. The density of states at the Fermi level, averaged over about 0.1 eV, is 0.31 per eV per atom."]}, "run_times": {"this_calculation": ["VASP, LAK single point, 3 runs (3 atoms, light settings): from 27 s (300 k-points) to 1.8 min (300 k-points, spin-polarised) on 4 vCPUs (AMD EPYC), summing to 3.0 min.", "The learned potential PET-OMat, finite-difference Hessian to precondition DFT's relaxation, 2 runs (3 atoms): 9 to 10 s each on 4 vCPUs (Intel Xeon).", "VASP, LAK relaxation (3 atoms, 300 k-points, 5 steps): 4.0 min on 4 vCPUs (AMD EPYC).", "VASP, LAK relaxation (3 atoms, 1,458 k-points, 3 steps): 3.1 min on 16 vCPUs (AMD EPYC).", "VASP, LAK single point with band energies (3 atoms, 576 k-points, bands at 163 k-points): 4.3 min on 4 vCPUs (AMD EPYC).", "Together these used 96 vCPU-minutes."]}}